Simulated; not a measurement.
{"formula": "Mg3HfPd12", "space_group": "P4/mmm", "property": "optical response and colour of a metal", "method": {"name": "r²SCAN", "program": "dft", "known_error": "In our tests on 21 metals, its reflectance near 633 nm missed the measured one by 4 percentage points in the median, but by 19 to 28 in copper, TiN and AuAl₂, and in an earlier test by 38 in VN."}, "notes": ["The spectrum is that of independent particles, without local fields or spin–orbit coupling. The free electrons' damping isn't calculated, but taken as 0.1 eV. The transitions between bands are smeared by 0.1 eV, and their lifetimes, which would smooth peaks and dips, are left out.", "A reflectance is a flat surface's at normal incidence, and the colour is that of its mirror reflection in daylight. They and ε are means over polarisations. The film is free-standing and has that mean ε, and the sunlight is AM1.5G. The sphere is far smaller than the wavelength, and a value for a range is a mean over photon energy. The dip is the lowest clear local minimum from 390 to 750 nm, and its place is only rough.", "The lowest plasmon is taken as the first energy at which ε₁ rises through zero with an ε₂ under 2, or under 5 if that zero is sharp."], "values": {"unscreened_plasma_energy_of_free_electrons_eV": 4.32, "least_unscreened_plasma_energy_over_polarisations_eV": 3.73, "polarisation_of_plasmon_and_onset": "across c", "lowest_plasmon_eV": null, "interband_onset_eV": null, "reflectance_percent": {"450 nm": 60, "550 nm": 58, "633 nm": 55, "650 nm": 54}, "permittivity_at_633_nm": {"ε1": 2.6, "ε2": 24}, "dip_in_reflectance": {"wavelength_nm": 740, "reflectance_percent": 50}, "interband_ε2": {"0.5 eV": 94, "0.75 eV": 46, "1 eV": 22, "1.25 eV": 16, "1.5 eV": 16, "2 eV": 24, "3 eV": 12, "5 eV": 5.6}, "colour_CIELAB": {"L*": 81, "a*": -2, "b*": -2, "C*": 3}, "sunlight_absorbed_by_an_opaque_piece_percent": 38, "daylight_through_a_10_nm_film_percent": 19, "width_of_hyperbolic_range_eV": 0.0, "absorption_of_a_small_sphere_in_water_um2_per_um3": {"400 to 700 nm": 14, "700 to 1350 nm": 6.8}, "mean_interband_ε2_from_800_to_2500_nm": 34}, "structure": {"cell": {"a": 3.959, "c": 15.688}, "sites": [["Mg", "1a", 0, 0, 0], ["Mg", "2g", 0, 0, 0.2477], ["Hf", "1b", 0, 0, 0.5], ["Pd", "1c", 0.5, 0.5, 0], ["Pd", "1d", 0.5, 0.5, 0.5], ["Pd", "2h", 0.5, 0.5, 0.2487], ["Pd", "4i", 0, 0.5, 0.124], ["Pd", "4i", 0, 0.5, 0.3746]], "relaxed_in": "r²SCAN", "starting_structure": "a calculated one from the Alexandria database"}, "ground_state": {"method": "r²SCAN", "program": "dft", "energy_above_hull_meV_per_atom": 10, "magnetic_order": "none"}, "notes_on_the_results": {"notes": ["The free electrons' plasma energy is 4.32 eV (4.6 across c and 3.7 along c). The plasmon is given for light polarised across c, where the crystal conducts best. That polarisation's ε₁ first rises through zero at 1.52 eV, but with an ε₂ of 17 that is too damped to count as a plasmon. That polarisation has no plasmon up to 24 eV.", "Up to 8 eV, the mean ε₂ of the transitions between bands has a local peak of 24 at 2.0 eV. For light polarised across c, the ε₂ of the transitions between bands is already over 1 at 0.3 eV, the lowest energy that is looked at, so no onset is given.", "At 633 nm, depending on the polarisation, it reflects 54% across c and 57% along c, a contrast of 4 points by the unrounded values.", "The absorption of a small sphere of it in water has no strong, clear peak between 0.5 and 5 eV, but rises to 95 μm² per μm³ by 5 eV. The sphere's plasmon needs ε₁ near −3.5 and a small ε₂.", "From 1.99 eV to 2.18 eV, ε₁ is negative for one polarisation and positive for another, and that is the widest of several such stretches. But to count as hyperbolic it has to be larger in size than ε₂ in both, and no such range is 0.05 eV wide. Within that stretch it comes nearest at 2.03 eV, where ε is 2.0 + 23i across c and −1.9 + 25i along c."]}, "run_times": {"this_property": ["r²SCAN single point with independent-particle optics (16 atoms, 256 k-points, 128-point k-mesh for the optics, 279 bands, k·p interpolation between the k-points): 4.2 min on 4 vCPUs (AMD EPYC)."]}}